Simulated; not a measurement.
{"formula": "Ba2Bi2O5", "space_group": "P2_1/c", "property": "vacancy", "of": {"defect": "O vacancy", "site": ["O", "4e", 0.3091, 0.7316, 0.961], "charge": 0}, "method": {"name": "r²SCAN supercell, relaxed in a fixed cell", "program": "dft", "known_error": "In 25 pure metals the vacancy's energy was 0.3 eV from the measured one on average and up to 1.1 eV off, and O's in twelve oxides 0.8 eV and up to 1.9; no alloy or metallic compound was checked, and of magnetic compounds only two oxides, whose O vacancies were 0.3 and 0.9 eV too high."}, "notes": ["It is in a supercell of 72 atoms that repeats every 11.6 Å.", "In the compound the chemical potential of O is at most its element's, and wherever it is lower, the vacancy costs less by as much.", "Only the neutral defect was calculated, though in a crystal with a gap a charged one may cost less.", "An element's sites are numbered in the order in which the structure lists them.", "The values leave out spin–orbit coupling.", "The remaining notes are on the crystal's structure and ground state.", "With spin–orbit coupling a gap in r²SCAN is usually too narrow, so it needn't be nearer the real one than the gap without."], "caution": "The crystal's structure or ground state is in some doubt; see the notes after the results.", "values": {"formation_energy_with_its_atom_put_in_its_element_eV": 3.45, "the_same_with_no_atom_moved_eV": 3.8, "element_as": "O₂ molecules", "change_of_net_moment_muB": 0.0}, "structure": {"cell": {"a": 7.415, "b": 7.545, "c": 6.166, "beta": 100.36}, "sites": [["Ba", "4e", 0.3662, 0.0758, 0.2245], ["Bi", "4e", 0.1295, 0.6199, 0.2298], ["O", "2a", 0, 0, 0], ["O", "4e", 0.3091, 0.7316, 0.961], ["O", "4e", 0.3139, 0.0875, 0.7569]], "relaxed_in": "r²SCAN", "starting_structure": "a calculated one from the Materials Project"}, "ground_state": {"method": "r²SCAN", "program": "dft", "energy_above_hull_meV_per_atom": 0, "magnetic_order": "none"}, "notes_on_the_results": {"notes": ["Of the sites that DFT relaxed, the cheapest is O2.", "Relaxing moves the nearest atoms: 2 Bi by 0.03 Å inwards on average. The only distance that shortens by 0.4 Å or more, to under 3.6 Å, is Ba–O, from 3.38 to 2.97 Å.", "The crystal's gap in r²SCAN is 2.33 eV, and the vacancy leaves 2.0 electrons in it, about 1.1 eV above the valence band.", "A learned potential (PET-OMat) gave DFT its first guesses, and found no other low minimum by pushing the atoms around this vacancy. From the undistorted crystal, DFT reached the same energy. Also relaxed: O3, 0.40 eV higher (its largest move is Bi's 0.30 Å and its highest filled level lies about 1.0 eV above the valence band); O1, 0.61 eV higher (its largest move is Bi's 0.28 Å and its highest filled level lies about 1.1 eV above the valence band).", "The remaining notes are on the crystal's structure and ground state.", "Learned potentials relaxed some other structures of this formula and put them higher, and DFT didn't calculate them, so one may still be lower.", "Without spin–orbit coupling, a wide gap in r²SCAN of an oxide of Bi is typically within about 10% of the measured edge of absorption."]}, "run_times": {"this_property": ["The learned potential PET-OMat, relaxations of a supercell with a vacancy (71 atoms, 3 defect positions): 50 s on 16 vCPUs (AMD EPYC).", "r²SCAN relaxation in a fixed cell, 6 runs (9 k-points): from 4.2 min (72 atoms, 5 steps) to 9.2 min (71 atoms, 12 steps) on 16 vCPUs (AMD EPYC), summing to 43 min.", "r²SCAN single point, 14 runs (71 atoms): from 31 s (9 k-points) to 3.3 min (9 k-points, spin-polarised) on 16 vCPUs (AMD EPYC), summing to 30 min.", "r²SCAN single point, 2 runs (18 atoms): 8 s (36 k-points) and 11 s (64 k-points) on 4 vCPUs (AMD EPYC).", "Together these used 20 vCPU-hours.", "Its runs, timed or not, include those on the perfect crystal, but not any shared ones behind its element's energy."]}}